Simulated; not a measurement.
{"formula": "La2CoNi2", "space_group": "Immm", "property": "orbital make-up of the electronic states", "method": {"name": "r²SCAN, with Löwdin's projections of the states", "program": "our DFT code", "known_error": "In our tests on 61 crystals, our DFT code and VASP agreed within 0.05 eV on a centre and 1 point on a share nine times in ten, but another choice of orbitals often changes a share by 10 to 60% of itself, and typically moves a centre by 0.1 eV, or by 0.3 for an early metal's d and 0.7 for a metal's p."}, "notes": ["Our DFT code projects the states on free atoms' orbitals, made orthogonal by Löwdin's method, and our own script averages over energy, so counts and shares are approximate.", "A shell's centre is the mean energy of the middle 80% of its filled states, over all its element's atoms, and its marks are the means around their 10% and 90% points. Its count includes its share of the bonds, so a formally empty shell has one too.", "Energies are from the Fermi level, and states are counted down to −12 eV, or −17 for La 5d. A shell may have gaps between its marks, so its centre is a mean and needn't be a level. Weight in a distant band can pull a mark far out, and the centre too.", "Densities of states are of both spins, and are converged to about 5%, except beside narrow peaks and in dips. Those at the Fermi level are averaged over about 0.1 eV, so beside a steep edge they take in its tail.", "The rest of the states lies in shells that aren't named, such as most elements' outer s, or in no orbital, as between the atoms. Most metals' empty p shells aren't projected on, so their neighbours' counts and shares take in part of that weight.", "The d shell of La is wide enough to take in part of the neighbours' states, so its weight in the filled states and at the Fermi level can be too high.", "The f shell of La is empty in the free atom, so its count is mixed in from other states, and its weight in the filled states and at the Fermi level depends much on the projection.", "The remaining notes are on the crystal's structure and ground state.", "r²SCAN puts the magnetic metals Cr, Fe and Co too low in energy beside many of their compounds, so one that has been made can seem unstable, most of all where that element is among its competing phases.", "r²SCAN can give a metal moments that are too large, or that the real one lacks, and can choose the wrong order."], "values": {"filled_shells": {"La 5d": {"electrons_per_atom": 2.5, "centre_eV": -2.12, "lower_mark_eV": -4.3, "upper_mark_eV": -0.3}, "La 4f": {"electrons_per_atom": 0.2, "centre_eV": -1.68, "lower_mark_eV": -3.3, "upper_mark_eV": -0.3}, "Co 3d": {"electrons_per_atom": 7.7, "centre_eV": -2.53, "lower_mark_eV": -3.9, "upper_mark_eV": -0.9}, "Ni 3d": {"electrons_per_atom": 8.8, "centre_eV": -2.07, "lower_mark_eV": -3.1, "upper_mark_eV": -1.1}}, "states_at_the_fermi_level_per_eV_per_atom": 0.66, "mean_states_per_eV_per_atom_in_ranges_from_the_fermi_level": {"−1.5 to 0 eV": 1.1, "−0.3 to 0 eV": 0.7, "0 to 0.3 eV": 0.9, "0 to 1.5 eV": 1.05}, "shares_at_the_fermi_level_percent": {"La 5d": 45, "Ni 3d": 23, "Co 3d": 12, "La 4f": 4, "the rest": 16}, "states_at_the_fermi_level_per_eV_per_atom_of_its_element": {"La 5d": 0.74, "La 4f": 0.066, "Co 3d": 0.41, "Ni 3d": 0.39}}, "structure": {"cell": {"a": 4.232, "b": 5.126, "c": 9.097}, "sites": [["La", "4i", 0, 0, 0.3151], ["Co", "2b", 0, 0.5, 0.5], ["Ni", "4g", 0, 0.2366, 0]], "relaxed_in": "r²SCAN", "starting_structure": "a calculated one from the Alexandria database"}, "ground_state": {"method": "r²SCAN", "program": "our DFT code", "energy_above_hull_meV_per_atom": 60, "magnetic_order": "antiferromagnetic"}, "notes_on_the_results": {"notes": ["Within 1.5 eV of the Fermi level the density of states, per eV and atom and averaged over about 0.1 eV, is highest (1.94) at the lower end of that range. Within 1.5 eV of the Fermi level it is lowest (0.64) at −0.05 eV."]}, "run_times": {"this_property": ["Our DFT code, r²SCAN single point with density of states (10 atoms, 252 k-points, 1,664-point k-mesh for the density of states, spin-polarised): 79 s on 16 vCPUs (Intel Xeon)."]}}